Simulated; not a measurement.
{"formula": "K2CuGa3Se6", "space_group": "C2/c", "property": "an insulator's quasiparticle gap, as photoemission measures it", "method": {"name": "G₀W₀, starting from the crystal as relaxed in r²SCAN+rVV10", "program": "dft", "settings": {"start": "r²SCAN"}, "as_run": ["G₀W₀ from r²SCAN, by the DFT code, on the structure that r²SCAN+rVV10 relaxed in the DFT code, with the screening's full dependence on frequency and without spin–orbit coupling or phonons."], "by_quantity": ["band gap, least direct gap: G₀W₀ from r²SCAN"], "in_general": "One step of many-body perturbation theory corrects a starting functional's band edges for screened exchange and correlation. Excitons, phonons and spin–orbit coupling, which usually lower absorption edges, are left out. Started from r²SCAN it averaged 0.1 eV above 24 simple solids' measured gaps, and started from HSE06 0.3, scattering by 0.2. Those tests extrapolated the basis, where this calculation takes the DFT code's correction for it, and their errors needn't hold where compact d or f levels form a band edge. The DFT code calculates the quasiparticle levels. Our own scripts extrapolate them in k-points, apply the DFT code's correction for the incomplete basis, interpolate the corrections onto the crystal's denser bands, and for heavy atoms may estimate spin–orbit coupling from its effect in r²SCAN."}, "notes": ["G₀W₀ from r²SCAN, by the DFT code, on the structure that r²SCAN+rVV10 relaxed in the DFT code, with the screening's full dependence on frequency and without spin–orbit coupling or phonons."], "caution": "Some of these results are doubtful; see the notes after them.", "values": {"band_gap_by_G₀W₀_from_r²SCAN_in_eV": 2.72, "least_direct_gap_by_G₀W₀_from_r²SCAN_in_eV": 2.72, "excess_of_the_least_direct_gap_over_the_band_gap_by_G₀W₀_from_r²SCAN_in_eV": 0}, "structure": {"cell": {"a": 10.986, "b": 11.01, "c": 20.649, "beta": 97.7}, "sites": [["K", "8f", 0.0861, 0.1924, 0.0811], ["K", "8f", 0.1706, 0.4331, 0.4187], ["Cu", "8f", 0.2505, 0.3129, 0.2501], ["Ga", "4e", 0, 0.0576, 0.25], ["Ga", "4e", 0, 0.5679, 0.25], ["Ga", "8f", 0.0336, 0.1874, 0.8817], ["Ga", "8f", 0.2173, 0.437, 0.6192], ["Se", "8f", 0.0867, 0.3003, 0.5484], ["Se", "8f", 0.1008, 0.4336, 0.1814], ["Se", "8f", 0.114, 0.0569, 0.6798], ["Se", "8f", 0.1349, 0.1922, 0.3186], ["Se", "8f", 0.1497, 0.3177, 0.82], ["Se", "8f", 0.1887, 0.0741, 0.9518]], "relaxed_in": "r²SCAN+rVV10", "starting_structure": "a measured one from the Crystallography Open Database"}, "notes_on_the_results": {"notes": ["Band gap by G₀W₀: 2.72 eV, direct, at Γ. Other k-points, in another valley or along a flat band, lie so near an edge in energy that whether the gap is direct is too close to tell. Taken at face value, the valence band is 0.02 eV lower at the zone-boundary point k = (0.5, 0.5, 0) than at Γ. Here k is in the reciprocal axes of the conventional cell.", "In r²SCAN without rVV10, G₀W₀'s two edge states lie 1.68 eV apart. With bare exact exchange in place of r²SCAN's exchange and correlation they would lie 10.2 eV apart, so screening takes back 7.5 eV. The quasiparticles' weights Z are 0.72 at the top and 0.80 at the bottom.", "Convergence: 8 k-points, with the screening and the empty bands cut off at 100 eV, give an unconverged 2.39 eV between the final edge states. Extrapolating the mesh, from 4 and 8 points, changes that by +0.01 eV. The DFT code's own correction for the incomplete basis, taken from two further runs on that finer mesh, one without it and one with it and with the program's own choice of bands and screening cutoff, changes those states' separation by +0.32 eV. The numerical error is about ±0.25 eV, mostly from the basis. That error's share from the basis isn't measured for this crystal, but is taken as 40% of the correction, and at least 0.25 eV.", "The compact d levels of Cu converge very slowly with the basis in GW, so where they form a band edge, the gap rests on the DFT code's correction for that basis, and may be off by a few tenths of an eV. Spin–orbit coupling narrows r²SCAN's gap by 0.04 eV."], "on_the_method": {"caveats": ["The compact d levels of Cu converge very slowly with the basis in GW, so where they form a band edge, the gap rests on the DFT code's correction for that basis, and may be off by a few tenths of an eV.", "The numerical error is about ±0.25 eV, mostly from the basis. That error's share from the basis isn't measured for this crystal, but is taken as 40% of the correction, and at least 0.25 eV."], "uncertainty_of_the_calculation": {"band gap": "0.25 eV"}}}, "run_times": {"this_calculation": ["G₀W₀@r²SCAN quasiparticle energies with their ground state (48 atoms, 2 k-points, 3,154 bands, 100 eV screening cutoff): 3.9 min on 16 vCPUs (Intel Xeon).", "G₀W₀@r²SCAN quasiparticle energies with their ground state, 2 runs (48 atoms, 3,154 bands, 100 eV screening cutoff): 4.7 min (4 k-points) and 4.8 min (8 k-points) on 60 vCPUs (Intel Xeon).", "G₀W₀@r²SCAN quasiparticle energies without the basis correction, with their ground state (48 atoms, 8 k-points, 3,154 bands, 100 eV screening cutoff): 4.2 min on 60 vCPUs (Intel Xeon).", "G₀W₀@r²SCAN quasiparticle energies with the basis correction, with their ground state (48 atoms, 8 k-points, 1,884 bands, 100 eV screening cutoff): 2.4 min on 60 vCPUs (Intel Xeon).", "r²SCAN+rVV10 single point with band energies (48 atoms, 9 k-points, bands at 1 k-point): 16 s on 16 vCPUs (Intel Xeon).", "r²SCAN single point, 2 runs (48 atoms): 11 s (9 k-points) and 32 s (36 k-points) on 16 vCPUs (AMD EPYC).", "r²SCAN single point with band energies, 2 runs (48 atoms, 9 k-points): 36 s (bands at 12 k-points) and 57 s (bands at 32 k-points) on 16 vCPUs.", "r²SCAN+SOC single point with band energies (48 atoms, 9 k-points, with a search for the band edges over many further k-points): 1.8 min on 16 vCPUs (Intel Xeon).", "Together these used 18 vCPU-hours."]}}